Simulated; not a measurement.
{"formula": "FePdPt2", "space_group": "P4/mmm", "property": "electric field gradients and quadrupole couplings", "method": {"name": "r²SCAN", "program": "our DFT code", "known_error": "These runs use our DFT code's usual PAW data, as the ground state did."}, "notes": ["The gradients are for atoms at rest. Vzz is the tensor's principal value of largest size. A coupling is the size of eQVzz/h, for the isotope's tabulated quadrupole moment Q (Stone, IAEA, INDC(NDS)-0833, 2021).", "Spin–orbit coupling is left out, which can move the gradients at and beside Pt. In our tests it moved some heavy elements' by next to nothing, and Bi's in Bi₂Se₃ by over half.", "We haven't compared a gradient at Pt with measurement, so the known error doesn't cover it.", "The gradients are those of the magnetic state, whose order, uneven filling of the orbitals or slight distortion can give a site a gradient or an asymmetry that the structure's symmetry forbids. Where it makes a site's atoms differ, the largest is given. An NQR line leaves out the hyperfine field of that order, which would split it.", "The remaining notes are on the crystal's structure and ground state.", "r²SCAN can give a metal moments that are too large, or that the real one lacks, and can choose the wrong order."], "caution": "Some of these results are doubtful; see the notes after them.", "structure": {"cell": {"a": 2.741, "c": 7.73}, "sites": [["Fe", "1a", 0, 0, 0], ["Pd", "1b", 0, 0, 0.5], ["Pt", "2h", 0.5, 0.5, 0.2334]], "relaxed_in": "r²SCAN", "starting_structure": "a calculated one from the Alexandria database"}, "values": {"sites": {"Fe": {"Vzz_1e21_V_per_m2": 0.98, "asymmetry": 0.0}, "Pd": {"Vzz_1e21_V_per_m2": -1.26, "asymmetry": 0.0, "isotope": "105Pd", "quadrupole_coupling_size_MHz": 20.1, "highest_NQR_line_MHz": 6.02}, "Pt": {"Vzz_1e21_V_per_m2": 5.52, "asymmetry": 0.0, "Vzz_axis": "along c"}}}, "ground_state": {"method": "r²SCAN", "program": "our DFT code", "energy_above_hull_meV_per_atom": 0, "magnetic_order": "ferromagnetic", "kind_of_order_is_decided_in_this_method": false}, "notes_on_the_results": {"notes": ["By Löwdin's projections in our DFT code, Pt's d orbitals hold 9.04 electrons, and dxy + dx²−y² − (dxz + dyz)/2 − dz² is −0.06, with z along the axis of Vzz. These counts move charge from anions to cations, so they compare only between sites with like neighbours, and to about 0.03 electron. A positive imbalance makes Vzz more positive, but uneven p orbitals, which aren't counted, often outweigh it.", "The gradient at Pd and Pt is what is left of large parts that cancel. In our repeats of gradients over 0.3 × 10²¹ V/m² that passed our other checks, our DFT code's and VASP's sizes differed by over a quarter at 3 of 36 sites of Pd.", "At Fe and Pd, a coarser mesh of k-points may change the gradient by up to a quarter, or by 0.04 × 10²¹ V/m² where it is small.", "The remaining notes are on the crystal's structure and ground state.", "The magnetic order is undecided, since the lowest states are too close to rank with confidence."]}, "run_times": {"this_property": ["Our DFT code, r²SCAN single point with electric field gradients (4 atoms, 16,820 k-points, spin-polarised): 31 s on 16 vCPUs (AMD EPYC).", "Our DFT code, r²SCAN single point with electric field gradients on a coarser k-mesh as a check (4 atoms, 6,776 k-points, spin-polarised): 97 s on 4 vCPUs (Intel Xeon).", "Our DFT code, r²SCAN single point (4 atoms, 3,456 k-points, spin-polarised): 83 s on 4 vCPUs (AMD EPYC).", "Together these used 20 vCPU-minutes."]}}